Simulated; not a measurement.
{"formula": "RhAsS", "space_group": "Pmn2_1", "property": "Bader charges", "method": {"name": "r²SCAN, with Bader's analysis of the density", "program": "our DFT code", "known_error": "In our tests on over 100 crystals, our DFT code's and VASP's mean charges of an element differed by 0.01 e in the median, and by about 0.3 e at most, in perchlorates, where our DFT code's match a calculation with all the electrons."}, "notes": ["A Bader charge is not an oxidation state: in a salt it's usually smaller, and in an alloy it also counts how the atoms share the space.", "Our own script averages the atoms' charges, and gives any maximum of the density on a bond between two like atoms of a non-metal or metalloid to those atoms."], "caution": "The crystal's structure or ground state is in some doubt; see the notes after the results.", "structure": {"cell": {"a": 3.661, "b": 4.742, "c": 5.816}, "sites": [["Rh", "2a", 0, 0.247, 0], ["As", "2a", 0, 0.452, 0.3806], ["S", "2a", 0, 0.0611, 0.6187]], "relaxed_in": "r²SCAN", "starting_structure": "a calculated one from the Alexandria database"}, "values": {"mean_charges_e": {"Rh": 0.2, "As": 0.35, "S": -0.54}, "mean_basin_volumes_Å3": {"Rh": 15.5, "As": 16.9, "S": 18.2}}, "ground_state": {"method": "r²SCAN", "program": "our DFT code", "energy_above_hull_meV_per_atom": 33, "magnetic_order": "none"}, "notes_on_the_results": {"notes": ["The remaining notes are on the crystal's structure and ground state.", "The crystal lies 33 meV per atom above another structure of this formula, one built by analogy with a form of CoAsS, in space group Pca2_1.", "In r²SCAN, a gap as narrow as this crystal's is often half the real one, or less."]}, "run_times": {"this_property": ["Our DFT code, r²SCAN single point with Bader charges (6 atoms, 400 k-points): 10 s on 4 vCPUs (AMD EPYC)."]}}